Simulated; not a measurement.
{"formula": "Th2B2C3", "space_group": "Pnnm", "property": "Seebeck coefficient against doping and temperature", "of": {"carriers": "holes"}, "method": {"name": "Boltzmann equation at a constant relaxation time, on HSE06's bands with spin–orbit coupling, as our own script fitted them to its levels and r²SCAN's", "program": "The DFT code and BoltzTraP2 26.3.1", "known_error": "In our tests on five undoped semimetals at 300 K, it had the wrong sign in two, and missed the measured coefficients by 8 to 79 μV/K, while it gave another, Fe₂VAl, a false gap of about 1 eV. In later tests with the DFT code on ScAs and WSi₂, whose bands overlap by over 1 eV, it had the right signs, and missed their small coefficients by up to 7 μV/K. Our only test on a doped crystal whose bands overlap by over 0.1 eV in r²SCAN was Cu₃SbSe₄, which is really a semiconductor, and there it missed measured coefficients by up to 370 μV/K. Our checks add no k-points between the lines that a note describes, so a value can occasionally be off by several times what they show, above all where many bands cross near an edge, as in a supercell."}, "notes": ["Each mass is that of one parabolic band with as many holes and the same conductivity or Seebeck coefficient. Those are of the holes alone, and count the undoped crystal's own among them.", "The values without an axis are for grains of all orientations side by side.", "While one sign of carrier conducts, the coefficient depends on how the relaxation time changes with energy, and not on its length. The second set of values has scattering in proportion to the density of states, which in doped crystals missed measurements by more, nearly always falling short, and sometimes had the wrong sign. Among undoped semimetals it had the measured sign in CoSi, NbP, NbAs, TaAs and ScAs, but on r²SCAN's bands not in Fe₂VAl.", "Doping only moves the Fermi level in the static crystal's bands, which is crude at 10²¹ per cm³. Phonon drag and polarons are left out, and whether the crystal can be so doped or so heated isn't calculated."], "caution": "Some of these results are doubtful; see the notes after them.", "structure": {"cell": {"a": 3.997, "b": 13.129, "c": 3.66}, "sites": [["Th", "4g", 0.3571, 0.3562, 0], ["B", "4g", 0.3311, 0.0515, 0], ["C", "2a", 0, 0, 0], ["C", "4g", 0.3915, 0.1666, 0]], "relaxed_in": "r²SCAN", "starting_structure": "a calculated one from the Open Quantum Materials Database"}, "values": {"net_doping_per_cm3": [1e+18, 1e+19, 1e+20, 1e+21], "seebeck_coefficient_microvolt_per_K": {"300 K": [-12, -12, -12, -9], "600 K": [-21, -21, -21, -14], "900 K": [-26, -26, -26, -18]}, "seebeck_coefficient_with_scattering_by_density_of_states_microvolt_per_K": {"300 K": [-9, -9, -10, -21], "600 K": [-19, -19, -19, -19], "900 K": [-24, -24, -24, -21]}, "seebeck_coefficient_by_axis_microvolt_per_K": {"a": {"300 K": [-12, -12, -12, -11], "600 K": [-22, -22, -21, -18], "900 K": [-27, -27, -27, -22]}, "b": {"300 K": [-10, -10, -10, -6], "600 K": [-16, -16, -15, -8], "900 K": [-16, -16, -15, -1]}, "c": {"300 K": [-12, -12, -12, -5], "600 K": [-21, -21, -20, -9], "900 K": [-27, -27, -26, -15]}}, "conductivity_over_relaxation_time_1e18_per_ohm_m_s": {"300 K": [200, 200, 200, 170], "600 K": [200, 200, 200, 180], "900 K": [210, 210, 210, 190]}, "conductivity_over_relaxation_time_by_axis_1e18_per_ohm_m_s": {"a": {"300 K": [400, 400, 400, 340], "600 K": [410, 410, 400, 360], "900 K": [410, 410, 410, 370]}, "b": {"300 K": [45, 45, 45, 40], "600 K": [46, 46, 45, 42], "900 K": [47, 47, 47, 44]}, "c": {"300 K": [160, 160, 150, 140], "600 K": [160, 160, 160, 140], "900 K": [170, 170, 160, 150]}}, "undoped_seebeck_coefficient_microvolt_per_K": {"300 K": -12, "600 K": -21, "900 K": -26}, "undoped_seebeck_coefficient_with_scattering_by_density_of_states_microvolt_per_K": {"300 K": -9, "600 K": -19, "900 K": -24}, "undoped_seebeck_coefficient_by_axis_microvolt_per_K": {"a": {"300 K": -12, "600 K": -22, "900 K": -27}, "b": {"300 K": -10, "600 K": -16, "900 K": -16}, "c": {"300 K": -12, "600 K": -21, "900 K": -27}}, "undoped_conductivity_over_relaxation_time_1e18_per_ohm_m_s": {"300 K": 200, "600 K": 200, "900 K": 210}, "undoped_conductivity_over_relaxation_time_by_axis_1e18_per_ohm_m_s": {"a": {"300 K": 400, "600 K": 410, "900 K": 410}, "b": {"300 K": 45, "600 K": 46, "900 K": 47}, "c": {"300 K": 160, "600 K": 160, "900 K": 170}}, "undoped_carriers_of_each_sign_per_cm3": {"300 K": 1.5e+21, "600 K": 1.5e+21, "900 K": 1.6e+21}, "fermi_level_below_the_valence_band_top_eV": {"300 K": [0.55, 0.55, 0.56, 0.64], "600 K": [0.55, 0.55, 0.56, 0.64], "900 K": [0.55, 0.55, 0.56, 0.64]}, "conductivity_mass_in_electron_masses": {"300 K": [0.68, 0.68, 0.68, 0.69], "600 K": [0.67, 0.67, 0.67, 0.67], "900 K": [0.66, 0.66, 0.66, 0.66]}, "seebeck_mass_in_electron_masses": {"300 K": [0.64, 0.65, 0.68, 1.5], "600 K": [0.88, 0.89, 0.92, 1.3], "900 K": [0.98, 0.98, 1.0, 1.2]}, "overlap_of_these_bands_eV": 1.14}, "ground_state": {"method": "r²SCAN", "program": "dft", "energy_above_hull_meV_per_atom": 0, "magnetic_order": "none"}, "notes_on_the_results": {"notes": ["The bands are r²SCAN's, corrected by a fit to HSE06's own levels at 56 k-points. Near the edges the fit misses a point that is left out of it by about 4 meV, on average.", "The bands have an overlap of 1.14 eV, against an overlap of 0.97 eV in r²SCAN with spin–orbit coupling. A narrow gap or an overlap can change much with the method, and these results with it. HSE06 was made self-consistent on a thin k-mesh, which can widen a narrow gap by about 0.05 eV. HSE06 places f bands only roughly, so these results would be unreliable if the narrow f bands of Th lay near a band edge, which this calculation doesn't tell.", "The sums count the calculated bands' states within 1.2 eV of the band edges, with BoltzTraP2's limit on the Fermi function's argument (fd._FD_XMAX) set to 60. For the second set, our script finds the mean squared velocity at each energy in bins of 0.005 meV, on up to eight randomly shifted k-meshes.", "BoltzTraP2 interpolated the bands from 2,332 k-points that symmetry leaves distinct, and misses further points in and around the overlap by about 3 meV. The crystal's lattice planes lie up to 13.1 Å apart, so each k-point near a band edge was put on a line of 16 across the zone, at right angles to those planes. As a check, the sums were repeated with lines of half as many, and with a Fourier series that is smoother from one line to the next, and on a coarser mesh of the interpolated bands, each time with other random shifts. That changes the given tables of Seebeck coefficients and conductivities by 5% or less, with a coefficient's size taken as at least 86 μV/K and at most 500.", "If the real crystal has a gap, even HSE06 may leave it too narrow or closed, since the structure was relaxed without one, which can move the bonds that set it.", "The undoped crystal's own electrons and holes change the coefficient by 10 μV/K or more up to 10²¹ per cm³ at 300 K, up to 10²¹ at 600 K and up to 10²¹ at 900 K, and the second set's often at heavier doping and lower temperature too. Those values, of which some even have their sign reversed, hang on the overlap, and on giving electrons and holes the same relaxation time.", "The undoped values hang on the overlap, and the coefficient above all on the assumption that electrons and holes have the same relaxation time.", "No doping that was calculated gives the coefficient the carriers' own sign, so they have no power factor."]}, "run_times": {"this_property": ["r²SCAN+SOC single point with band energies, 10 runs (14 atoms, 288 k-points): from 29 s (bands at 30 k-points) to 75 s (bands at 134 k-points) on 16 vCPUs (Intel Xeon), summing to 9.2 min.", "Gaussian-process model of a hybrid's correction to the bands, 3 runs: 1 to 2 s each on 4 vCPUs (AMD EPYC), summing to 4 s.", "HSE06+SOC single point with band energies, 2 runs (14 atoms, 18 k-points, light settings): 1.9 min (bands at 28 k-points) and 4.3 min (bands at 20 k-points) on 16 vCPUs.", "r²SCAN+SOC single point with band energies, 10 runs (14 atoms, 288 k-points): from 88 s (bands at 151 k-points) to 3.0 min (bands at 152 k-points) on 16 vCPUs (Intel Xeon), summing to 20 min.", "BoltzTraP2, band interpolation and Boltzmann transport, 4 runs (14 atoms, 11 bands): from 76 s (1,479 irreducible k-points) to 2.5 min (2,332 irreducible k-points) on 4 vCPUs (Intel Xeon), summing to 6.6 min.", "Together these used 9.9 vCPU-hours."]}}